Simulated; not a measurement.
{"formula": "Ga2Te5", "space_group": "Cmc2_1", "property": "point defect", "of": {"defect": "Te vacancy", "site": ["Te", "4a", 0, 0.1442, 0.5707]}, "method": {"name": "HSE06 supercell at one k-point, with the atoms held where r²SCAN+rVV10 left them after a search in PBEsol, and corrected for its size", "program": "VASP 6.6.1, with our DFT code for the band gap and the permittivities, and pydefect 0.10.1 for the correction", "known_error": "Seven anion vacancies' levels were 0.5 eV from measured ones on average."}, "notes": ["Only the nearest neighbours are listed, so longer bonds may be left out.", "The remaining notes are on the crystal's structure and ground state.", "Without spin–orbit coupling, a narrow gap in r²SCAN+rVV10 of a compound of Sb, Te, Hg or Tl can be too wide as well as too narrow."], "caution": "Some of these results are doubtful; see the notes after them.", "structure": {"cell": {"a": 4.163, "b": 16.073, "c": 13.551}, "sites": [["Ga", "4a", 0, 0.0042, 0], ["Ga", "4a", 0, 0.3868, 0.343], ["Te", "4a", 0, 0.014, 0.802], ["Te", "4a", 0, 0.1442, 0.5707], ["Te", "4a", 0, 0.239, 0.2692], ["Te", "4a", 0, 0.3083, 0.9193], ["Te", "4a", 0, 0.3969, 0.5416]], "relaxed_in": "r²SCAN+rVV10", "starting_structure": "a guess, made by putting other elements into another crystal's structure, and relaxing or resizing it with learned potentials"}, "values": {"host_band_gap_eV": 1.24, "stable_charges": [2, 0, -1, -2], "further_charges_may_be_stable": true, "transition_levels": [{"charges": "+2/0", "above_valence_band_eV": 0.1, "below_conduction_band_eV": 1.14}, {"charges": "0/-1", "above_valence_band_eV": 1.07, "below_conduction_band_eV": 0.17}, {"charges": "-1/-2", "above_valence_band_eV": 1.24, "below_conduction_band_eV": 0.0}]}, "ground_state": {"method": "r²SCAN+rVV10", "program": "our DFT code", "energy_above_hull_meV_per_atom": 8, "magnetic_order": "none"}, "notes_on_the_results": {"notes": ["Charges from +2 to −2 were calculated, in a supercell of 56 atoms whose images lie 10.2 Å apart. There, at one mean-value k-point, away from Γ, VASP relaxed 17 defect structures with PBEsol, and then, with r²SCAN+rVV10, the best at each charge that the defect held. A relaxation stops, often at its first step in the second functional, once it is predicted to gain under 4 meV more in the first or 8 meV in the second, and that gain is counted. One that runs out of steps may have up to 50 meV left. The size correction (after Kumagai and Oba) uses a static permittivity of 13 to 92 by axis. Of three sites it is on the one that is lowest at a charge of 0, by 0.07 and 1.11 eV in PBEsol. Its other charges were started only there, and on another site its levels may differ. Of the five sites that Te has, only three were calculated.", "VASP then ran HSE06 on four of the defect's structures and on the perfect cell, with the atoms held. Those are the states that were stable in r²SCAN or might become so, and the hybrid hasn't tested any other charge. The valence-band top is the perfect cell's highest level, moved by r²SCAN's step from its k-point to the true top, and the gap of 1.2 eV is HSE06's by our DFT code. These values leave out spin–orbit coupling, which narrows the ground state's gap by 0.06 eV.", "As the Fermi level rises through the gap, the defect's charge goes from +2 to 0, then −1, then −2. (+2/0) lies 0.10 eV above the valence-band top and 1.14 eV below the conduction-band bottom. It takes more than one electron at once, and there the charge +1 lies at most 0.10 eV higher (which is what a free hole adds to the charge of 0), so the size of any negative U isn't known. (0/−1) lies 1.07 eV above the valence-band top and 0.17 eV below the conduction-band bottom. (−1/−2) lies 1.24 eV above the valence-band top and 0.00 eV below the conduction-band bottom.", "Counting from the valence-band top, the study from r²SCAN+rVV10's energies, in the same gap, has (0/−2) at 1.03 eV.", "At a charge of 0, one Ga atom nearby moves 1.1 Å, and then has 5 Te at 2.77 to 3.08 Å. At a charge of −1, with one unpaired electron and 53% of the atoms' spin on two Te, one Ga atom nearby moves 1.1 Å towards the site, and then has 5 Te at 2.77 to 3.10 Å. At a charge of −2, its nearest Ga (at first 2.57 Å away) moves about 0.65 Å inwards, and its 2 nearest Te (at first 3.02 Å away) move about 0.3 Å inwards. At a charge of +2, its nearest Ga (at first 2.57 Å away) moves about 0.35 Å outwards, and its 2 nearest Te (at first 3.02 Å away) move about 0.15 Å outwards.", "At a charge of +2 at least one starting structure didn't settle, or rearranged the whole cell, and is left out. That near the valence-band top, and at so high a charge, (+2/0) may not lie in the gap at all, given the error of the correction for the cell's size. That near the conduction-band bottom, and at so high a charge, (−1/−2) may not lie in the gap at all, given the error of the correction for the cell's size.", "The charge −1 is stable by only 0.08 eV, which is within this method's error, so it may not be stable at all.", "The remaining notes are on the crystal's structure and ground state.", "The crystal lies 8 meV per atom above another structure of this formula, one from the Materials Project in space group I4/m."]}, "run_times": {"this_property": ["Our DFT code, r²SCAN single point, 2 runs (14 atoms): 18 s (24 k-points) and 36 s (96 k-points) on 4 vCPUs (AMD EPYC).", "Our DFT code, r²SCAN single point with band energies, 2 runs (14 atoms, 24 k-points): 16 s (bands at 34 k-points) and 19 s (bands at 52 k-points) on 16 vCPUs (AMD EPYC).", "Our DFT code, HSE06 single point with band energies (14 atoms, 40 k-points, bands at 5 k-points): 3.9 min on 32 vCPUs (AMD EPYC).", "Our DFT code, r²SCAN single point with band energies (14 atoms, 81 k-points, bands at 4 k-points): 33 s on 4 vCPUs (AMD EPYC).", "Our DFT code, r²SCAN DFPT Γ-point phonons, permittivity and Born charges with their ground state (14 atoms, 81 k-points, 144-point k-mesh for the density and further k-points of its own for the field's response): 4.2 min on 16 vCPUs (AMD EPYC).", "pydefect, finite-size charge corrections, 18 runs: 2 to 4 s each on 4 vCPUs, summing to 46 s.", "Its runs, timed or not, include those on the perfect crystal, and the semilocal search for the defect's structures."]}}